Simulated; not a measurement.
{"formula": "MnTa2F12", "space_group": "P-1", "property": "dielectric response", "method": {"name": "r²SCAN+U+rVV10 (U = 1.7 eV on Mn) finite displacements for the vibrations and the Born charges, by forces and Berry phases, and HSE06 perturbation theory for the electronic permittivity, at 0 K, in its magnetic order", "program": "dft", "known_error": "In our tests of this method on magnetic insulators in which HSE06 gave a value, most of them with a U, the electronic permittivity was typically 5% from the measured one (12 crystals, whose mean errors reached 10%), and the static one typically 7% (15, many measured at room temperature, whose mean errors reached 21%), but no tested crystal was made of layers or chains."}, "notes": ["Perturbation theory here doesn't take r²SCAN with spin, so the electronic permittivity is HSE06's, on the same structure.", "The indices and the reflectance, at normal incidence, hold well below the gap and above the vibrations, and the polarisability is by Clausius and Mossotti's relation. A single permittivity is a mean over directions, and the single index and the reflectance follow from the mean electronic permittivity. The principal indices are listed lowest first, and the birefringence is their spread.", "Tensors have x along a and y in the plane of a and b, and a Born tensor is that of the atom at its site's listed position, with a row for each direction of the field. An element's sites are numbered in the structure's order.", "The listed frequencies are harmonic, at Γ and transverse, with each degenerate set given once. Stability away from Γ wasn't calculated.", "The values leave out spin–orbit coupling.", "The remaining notes are on the crystal's structure and ground state.", "In our tests on five chlorides and bromides, the gap in r²SCAN with a U was up to 1.5 eV too narrow. We have tested no fluoride, whose gap may be several eV too narrow.", "With spin–orbit coupling a gap in r²SCAN+U+rVV10 is usually too narrow, so it needn't be nearer the real one than the gap without.", "r²SCAN+U+rVV10 can choose the wrong magnetic order, or give one to a crystal that really has none."], "caution": "The crystal's structure or ground state is in some doubt; see the notes after the results.", "values": {"static_permittivity": 5.88, "electronic_permittivity": 2.22, "ionic_permittivity": 3.65, "refractive_index": 1.49, "principal_refractive_indices": [1.486, 1.494, 1.494], "birefringence": 0.009, "reflectance_below_the_gap": 0.039, "electronic_polarisability_Å3_per_formula_unit": 14.1, "static_permittivity_tensor": [[5.93, -0.03, 0.17], [-0.03, 5.98, -0.02], [0.17, -0.02, 5.72]], "electronic_permittivity_tensor": [[2.22, -0.01, 0.01], [-0.01, 2.23, 0.01], [0.01, 0.01, 2.22]], "born_charges_e": [{"site": "Mn", "mean": 2.53, "tensor": [[2.42, -0.09, -0.25], [0.04, 2.73, -0.09], [0.27, -0.07, 2.45]]}, {"site": "Ta", "mean": 5.18, "tensor": [[5.24, 0.03, 0.21], [-0.09, 5.07, 0.09], [-0.13, 0.09, 5.23]]}, {"site": "F1", "mean": -0.98, "tensor": [[-0.84, 0.18, -0.51], [0.19, -0.64, 0.3], [-0.54, 0.32, -1.45]]}, {"site": "F2", "mean": -1.19, "tensor": [[-0.77, 0.25, 0.22], [0.23, -1.66, -0.8], [0.18, -0.72, -1.14]]}, {"site": "F3", "mean": -1.2, "tensor": [[-1.6, -0.67, 0.56], [-0.62, -1.02, 0.4], [0.45, 0.32, -0.97]]}, {"site": "F4", "mean": -1.18, "tensor": [[-1.15, 0.41, -0.61], [0.38, -0.91, 0.46], [-0.54, 0.46, -1.46]]}, {"site": "F5", "mean": -0.94, "tensor": [[-1.34, -0.55, 0.03], [-0.54, -0.95, 0], [0.13, 0.08, -0.54]]}, {"site": "F6", "mean": -0.97, "tensor": [[-0.76, 0.39, 0.23], [0.43, -1.26, -0.4], [0.31, -0.51, -0.89]]}], "infrared_active_frequencies_cm-1": [80, 86, 95, 129, 137, 160, 168, 174, 189, 221, 241, 266, 293, 310, 328, 486, 502, 546, 663, 674, 725], "permittivity_that_each_adds": [0.09, 0.02, 0.06, 0.3, 0.25, 0.42, 0.5, 0.28, 0.39, 0.18, 0.02, 0.05, 0.09, 0.11, 0.06, 0.21, 0.21, 0.26, 0.07, 0.08, 0.01], "other_optical_frequencies_cm-1": [62, 66, 75, 109, 117, 140, 154, 171, 190, 218, 243, 251, 291, 302, 310, 471, 487, 618, 659, 679, 731], "highest_polar_longitudinal_frequency_cm-1": 738}, "structure": {"cell": {"a": 4.993, "b": 5.465, "c": 8.732, "alpha": 74.54, "beta": 90.04, "gamma": 63.54}, "sites": [["Mn", "1a", 0, 0, 0], ["Ta", "2i", 0.2586, 0.5183, 0.7255], ["F", "2i", 0.0293, 0.2617, 0.4534], ["F", "2i", 0.0031, 0.7339, 0.8635], ["F", "2i", 0.0648, 0.2718, 0.7965], ["F", "2i", 0.466, 0.7351, 0.0704], ["F", "2i", 0.4478, 0.7472, 0.7086], ["F", "2i", 0.4662, 0.7323, 0.3723]], "relaxed_in": "r²SCAN+U+rVV10 (U = 1.7 eV on Mn)", "starting_structure": "a guess, made by putting other elements into another crystal's structure, and relaxing or resizing it with learned potentials"}, "ground_state": {"method": "r²SCAN+U+rVV10", "program": "dft", "energy_above_hull_meV_per_atom": 0, "magnetic_order": "ferromagnetic", "kind_of_order_is_decided_in_this_method": false}, "notes_on_the_results": {"notes": ["Light that passes straight through the layers has indices of 1.489 and 1.494, which differ by 0.004.", "For a field straight across the layers the static permittivity is 5.72. Of the 3.65 that the ions add to the mean permittivity, 0.50 comes from the vibration at 168 cm⁻¹ (kinetic energy 59% F, 26% Mn and 15% Ta), 0.42 from that at 160 cm⁻¹ (73% F and 25% Mn) and 0.39 from that at 189 cm⁻¹ (79% F and 20% Ta). The lowest vibration that adds 0.1 or more is at 129 cm⁻¹ (88% F and 11% Mn), and adds 0.30. The polar vibrations' mean frequency, weighted by what each adds and taken over inverse squares, is 184 cm⁻¹. That leaves out those under 86 cm⁻¹, which together add only 0.09.", "The lowest optical vibration's kinetic energy is 57% Ta and 43% F, and the highest one's 95% F.", "The structure's symmetry forbids piezoelectricity.", "For comparison, the crystal was relaxed again and calculated wholly in PBEsol, with a U of 3.9 eV on Mn, without dispersion forces. Its volume there is 22.9% larger. Its gap on the k-mesh is then 4.85 eV. That gives a mean electronic permittivity of 2.11 and a static one of 4.79, with the lowest vibration at 33 cm⁻¹. That relaxation, and any run in PBEsol with phonons or Berry phases, count in this record's times, but not in its values.", "The remaining notes are on the crystal's structure and ground state.", "The magnetic order is undecided, since the lowest states are too close to rank with confidence."]}, "run_times": {"this_property": ["r²SCAN+U+rVV10 finite-difference Γ-point phonons with their ground state (15 atoms, 48 k-points, spin-polarised): 4.0 min on 16 vCPUs (AMD EPYC).", "r²SCAN+U+rVV10 single point with Berry-phase polarisation, 46 runs (15 atoms, 75 k-points, spin-polarised): 8 to 18 s each on 16 vCPUs (AMD EPYC), summing to 11 min.", "HSE06 single point (15 atoms, 18 k-points, spin-polarised): 21 s on 16 vCPUs (AMD EPYC).", "HSE06 DFPT permittivity and Born charges with their ground state (15 atoms, 18 k-points, further k-points of its own for the field's response, spin-polarised): 4.1 min on 16 vCPUs (AMD EPYC).", "PBEsol+U single point (15 atoms, 48 k-points, spin-polarised): 14 s on 4 vCPUs (AMD EPYC).", "PBEsol+U relaxation, 3 runs (15 atoms, spin-polarised): from 7 s (40 k-points, 2 steps) to 25 s (48 k-points, 14 steps) on 16 vCPUs (AMD EPYC), summing to 51 s.", "PBEsol+U single point with band energies, 2 runs (15 atoms, 168 k-points, spin-polarised): 21 s (bands at 43 k-points) and 22 s (bands at 143 k-points) on 16 vCPUs (AMD EPYC).", "PBEsol+U DFPT Γ-point phonons, permittivity and Born charges with their ground state (15 atoms, 40 k-points, further k-points of its own for the field's response, spin-polarised): 67 s on 16 vCPUs (AMD EPYC).", "Together these used 5.9 vCPU-hours."]}}